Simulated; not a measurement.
{"series": "Permittivity and gap: perovskite SrTiO₃, as a (hkl) film at +0.5% biaxial strain", "what_changes": "the film's plane", "about": "These values are gathered from the members' own records, and the series may have further members that aren't given here. A pair of members is compared in the methods that have both. The methods disagree on it if two put it in opposite orders, each by more than any stated margin, and it's otherwise too close to tell if one is within that margin. Signs are counted likewise. A percentage is null where the mean size is within the margin. Agreement between methods doesn't show that they're right.", "quantities": [{"quantity": "1000 over the static permittivity normal to the film", "methods_and_checks": ["DFT in VASP at 0 K, in small ordered cells, from structures that the learned potential PET-MAD proposed. Each functional has its own relaxations. A ferroelectric cell's permittivity is that of one frozen domain. So a dopant or strain that makes it more polar can lower it here, and yet raise it at room temperature, by bringing the Curie point nearer. No such permittivity has a check against measurements. Of the checks against measurements that bear on such cells, r²SCAN+rVV10 passed 2 and missed 3, as the members' records say. Undoped SrTiO₃ is slightly ferroelectric here in r²SCAN+rVV10 and PBEsol, but not in the LDA, so a change that undoes this can raise its permittivity. The real crystal isn't polar even when cold, because of its ions' quantum motion, which is left out here."], "members": [{"note": "By formal charges, its ions' shifts give a polarisation in µC/cm² of 12.8 in r²SCAN+rVV10, 15.5 in PBEsol and 8.5 in the LDA. Its own record lists a doubt.", "LDA": 3.0}, {"note": "By formal charges, its ions' shifts give a polarisation in µC/cm² of 11.9 in r²SCAN+rVV10, 15.6 in PBEsol and 1.7 in the LDA. Its own record lists a doubt.", "r²SCAN+rVV10": 1.9, "PBEsol": 4.7, "LDA": 0.2}, {"note": "By formal charges, its ions' shifts give a polarisation in µC/cm² of 11.7 in r²SCAN+rVV10, 15.7 in PBEsol and 4.5 in the LDA. Its own record lists a doubt.", "r²SCAN+rVV10": 3.1, "PBEsol": 5.3, "LDA": 0.8}]}, {"quantity": "1000 over the mean static permittivity", "methods_and_checks": ["DFT in VASP at 0 K, in small ordered cells, from structures that the learned potential PET-MAD proposed. Each functional has its own relaxations. A ferroelectric cell's permittivity is that of one frozen domain. So a dopant or strain that makes it more polar can lower it here, and yet raise it at room temperature, by bringing the Curie point nearer. No such permittivity has a check against measurements. Of the checks against measurements that bear on such cells, r²SCAN+rVV10 passed 2 and missed 3, as the members' records say. Undoped SrTiO₃ is slightly ferroelectric here in r²SCAN+rVV10 and PBEsol, but not in the LDA, so a change that undoes this can raise its permittivity. The real crystal isn't polar even when cold, because of its ions' quantum motion, which is left out here."], "members": [{"note": "By formal charges, its ions' shifts give a polarisation in µC/cm² of 12.8 in r²SCAN+rVV10, 15.5 in PBEsol and 8.5 in the LDA. In the LDA a direction is too flat to resolve, so the value may be as low as 0. Its own record lists a doubt.", "r²SCAN+rVV10": 2.9}, {"note": "By formal charges, its ions' shifts give a polarisation in µC/cm² of 11.9 in r²SCAN+rVV10, 15.6 in PBEsol and 1.7 in the LDA. Its own record lists a doubt.", "PBEsol": 4.5, "LDA": 0.3}, {"note": "By formal charges, its ions' shifts give a polarisation in µC/cm² of 11.7 in r²SCAN+rVV10, 15.7 in PBEsol and 4.5 in the LDA. Its own record lists a doubt.", "r²SCAN+rVV10": 2.6, "PBEsol": 4.0, "LDA": 1.0}]}, {"quantity": "the permittivity between fields of ±1 MV/cm normal to the film", "methods_and_checks": ["DFT in VASP at 0 K, in small ordered cells, from structures that the learned potential PET-MAD proposed. Each functional has its own relaxations. Of the checks against measurements that bear on such cells, r²SCAN+rVV10 passed none and missed 1, as the members' records say."], "members": [{"note": "Its own record lists a doubt.", "r²SCAN+rVV10": 192.0, "PBEsol": 203.0, "LDA": 180.0}, {"note": "The field switches it in every functional. Its own record lists a doubt.", "r²SCAN+rVV10": 275.0, "PBEsol": 297.0, "LDA": 244.0}, {"note": "The field switches it in every functional. Its own record lists a doubt.", "r²SCAN+rVV10": 320.0, "PBEsol": 365.0, "LDA": 285.0}]}, {"quantity": "the gap, in eV", "methods_and_checks": ["DFT in VASP at 0 K, in small ordered cells, from structures that the learned potential PET-MAD proposed. Each functional has its own relaxations, but for the hybrids and any G₀W₀, which are on the r²SCAN+rVV10 structures. Of the checks against measurements that bear on such cells, HSE06 passed 1 and missed none, as the members' records say."], "members": [{"note": "Its own record lists a doubt.", "r²SCAN+rVV10": 2.43, "LDA": 2.01, "HSE06": 3.55, "dielectric-dependent hybrid": 3.49}, {"note": "Its own record lists a doubt.", "r²SCAN+rVV10": 2.37, "LDA": 1.96, "HSE06": 3.49, "dielectric-dependent hybrid": 3.43}, {"note": "Its own record lists a doubt.", "r²SCAN+rVV10": 2.4, "PBEsol": 2.08, "LDA": 2.01, "HSE06": 3.51, "dielectric-dependent hybrid": 3.46}]}]}